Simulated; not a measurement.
{"formula": "MnAs2O6", "space_group": "P-31m", "property": "lattice thermal conductivity", "of": {"temperature_K": 300}, "method": {"name": "the phonons' Boltzmann equation with three-phonon, four-phonon and isotope scattering but none by spins, and wave-like tunnelling between branches, on forces from r²SCAN+U", "program": "The DFT code, phono3py 4.13 and FourPhonon 1.3, with our own scripts for the force constants", "known_error": "In our test of r²SCAN near 300 K on 44 crystals that are bonded in three dimensions, it lay typically 13% above single crystals' measured values and 50% above polycrystals', and one in ten was off by a factor of 2. None of those was a metal or a magnet, or held hydrogen."}, "notes": ["The crystal is taken as perfectly ordered, and any mixing of its elements on one kind of site, as in a solid solution, would usually lower the conductivity, and greatly if their masses differ widely.", "The conductivity is a mean over directions, for the perfect lattice as it is at 0 K, whether or not that survives to this temperature.", "The force constants were fitted to the forces in 26 randomly displaced supercells, with Born charges found by perturbation theory with PBEsol+U, on the crystal as relaxed in that, with a U of 3.9 eV on Mn.", "The strongest bonds set the cubic forces' share, which says little of a loosely held atom.", "The carriers' medians are weighted by the heat that each mode carries, and that of the free path needn't be the product of the other two. These medians follow whichever modes still carry the heat, so more scattering can raise them.", "The carriers' speed along a direction is only its part that way, and the figures that name no direction are of the mean.", "Branches are counted from the lowest at each wavevector.", "The phonons' mesh has 1,331 wavevectors, and a listed mode's share of the heat is that of all its equivalent wavevectors together. The modes nearest Γ also stand for the longer waves that the mesh misses, so their shares, and those of the lowest frequencies, depend on the mesh.", "Tunnelling between branches is in the conductivity, and is left out of the shares of the heat and of the medians.", "The grains' walls are taken to scatter every phonon. The values by axis within one grain have the bulk crystal's tunnelling.", "The heat capacity and the diffusivity too are the vibrations' alone.", "Wavevectors q are in the reciprocal axes of the conventional cell.", "The remaining notes are on the crystal's structure and ground state.", "In our tests on oxides of divalent Mn or Ni, the gap in r²SCAN with a U was mostly too narrow, by up to 1.8 eV.", "r²SCAN+U can choose the wrong magnetic order, or give one to a crystal that really has none."], "structure": {"cell": {"a": 4.811, "c": 4.711}, "sites": [["Mn", "1a", 0, 0, 0], ["As", "2d", "1/3", "2/3", 0.5], ["O", "6k", 0.369, 0, 0.284]], "relaxed_in": "r²SCAN+U (U = 1.7 eV on Mn)", "starting_structure": "a calculated one from the Materials Project"}, "values": {"conductivity_W_per_m_K": 14, "conductivity_by_axis_W_per_m_K": {"a": 18, "b": 18, "c": 6.7}, "isotopically_pure_conductivity_W_per_m_K": 14, "conductivity_in_100_nm_grains_W_per_m_K": 9.8, "conductivity_by_axis_within_one_100_nm_grain_W_per_m_K": {"a": 12, "b": 12, "c": 4.6}, "frequency_below_which_heat_is_carried_in_100_nm_grains_cm-1": {"50%": 119, "90%": 392}, "percent_of_heat_by_the_lowest_three_branches_in_100_nm_grains": 66, "lattice_thermal_diffusivity_mm2_per_s": 5.3, "isochoric_heat_capacity_MJ_per_m3_K": 2.73, "heat_carriers": {"median_free_path_nm": 34, "median_speed_km_per_s": 3.6, "median_lifetime_ps": 10, "percent_of_heat_capacity_that_carries_half_the_heat": 2.2}, "heat_carriers_along_the_best_direction": {"median_speed_km_per_s": 2.9, "median_lifetime_ps": 9.7, "percent_of_heat_capacity_that_carries_half_the_heat": 1.3}, "heat_carriers_along_the_worst_direction": {"median_speed_km_per_s": 2.2, "median_lifetime_ps": 12, "percent_of_heat_capacity_that_carries_half_the_heat": 0.76}, "frequency_below_which_heat_is_carried_cm-1": {"50%": 105, "90%": 364}, "percent_of_heat_by_frequency_cm-1": {"0 to 50": 7, "50 to 100": 38, "100 to 150": 28, "150 to 200": 5, "200 to 250": 6, "250 to 300": 4, "300 to 350": 1, "350 to 400": 4, "400 to 450": 2, "over 450": 4}, "percent_of_heat_by_branch": {"1": 19, "2": 25, "3": 31, "4": 1, "5": 1, "6": 1, "7 to 27": 22}, "modes_that_carry_the_most_heat": [{"branch": 3, "at": "q = (1/11, 0, 0)", "equivalent_wavevectors": 6, "frequency_cm-1": 60, "speed_km_per_s": 8.1, "lifetime_ps": 42, "percent_of_heat": 7.2}, {"branch": 3, "at": "q = (1/11, 0, 1/11)", "equivalent_wavevectors": 12, "frequency_cm-1": 66, "speed_km_per_s": 7.4, "lifetime_ps": 18, "percent_of_heat": 4.3}, {"branch": 2, "at": "q = (2/11, −1/11, 1/11)", "equivalent_wavevectors": 6, "frequency_cm-1": 57, "speed_km_per_s": 4.0, "lifetime_ps": 65, "percent_of_heat": 1.9}, {"branch": 2, "at": "q = (1/11, 0, 0)", "equivalent_wavevectors": 6, "frequency_cm-1": 33, "speed_km_per_s": 4.5, "lifetime_ps": 34, "percent_of_heat": 1.8}, {"branch": 3, "at": "q = (1/11, 1/11, 0)", "equivalent_wavevectors": 6, "frequency_cm-1": 102, "speed_km_per_s": 7.8, "lifetime_ps": 15, "percent_of_heat": 1.8}, {"branch": 3, "at": "q = (2/11, 0, 1/11)", "equivalent_wavevectors": 12, "frequency_cm-1": 119, "speed_km_per_s": 7.2, "lifetime_ps": 10, "percent_of_heat": 1.7}, {"branch": 2, "at": "q = (1/11, 0, 1/11)", "equivalent_wavevectors": 12, "frequency_cm-1": 38, "speed_km_per_s": 3.9, "lifetime_ps": 24, "percent_of_heat": 1.6}, {"branch": 3, "at": "q = (1/11, 1/11, 1/11)", "equivalent_wavevectors": 6, "frequency_cm-1": 103, "speed_km_per_s": 7.1, "lifetime_ps": 17, "percent_of_heat": 1.5}], "heat_capacity_weighted_anharmonic_linewidth_percent_of_frequency": 1.0, "cubic_forces_at_classical_thermal_displacements_percent_of_harmonic": 11, "four_phonon_percent_of_heat_carrying_phonons_scattering": 6, "tunnelling_percent_of_conductivity": 2}, "ground_state": {"method": "r²SCAN+U", "program": "dft", "energy_above_hull_meV_per_atom": 0, "magnetic_order": "antiferromagnetic"}, "notes_on_the_results": {"notes": ["The forces are those of the antiferromagnetic state that was calculated, at 0 K. Its spins then have less symmetry than the crystal, so the fit averages the force constants over their domains, and misses the harmonic forces by 0.9%. Heat that the spins carry is left out, and so is their scattering of phonons. That scattering would lower the lattice's part, above all where the spins are disordered. In our test at 300 K, MnF₂, MnO and MnTe, and NiO and Fe₂O₃ with a U, came out at 0.7 to 1.4 times their measured conductivities, but Cr₂O₃ at 3.4 times.", "The conductivity would be 7% higher without four-phonon scattering, and unchanged in the relaxation-time approximation.", "Our own correction for the longest sound waves, which phono3py's mesh samples poorly, gives 9% of the conductivity.", "By the fitted force constants, the lowest optical mode at Γ is 172 cm⁻¹, moving the atoms mostly perpendicular to c, with 82% of its kinetic energy on Mn and 11% on As; and the lowest mode of the waves that double the cell, at A, is 81 cm⁻¹, moving the atoms mostly perpendicular to c, with 63% of its kinetic energy on As and 37% on O.", "A separate calculation of its harmonic spectrum, by frozen waves, found no imaginary mode at its own wavevectors."]}, "run_times": {"this_property": ["Drawing of randomly displaced supercells: 2 s on 4 vCPUs (Intel Xeon).", "r²SCAN+U single point, 30 runs (spin-polarised): from 22 s (108 atoms, 4 k-points) to 1.9 min (180 atoms, 6 k-points) on 16 vCPUs (AMD EPYC), summing to 24 min.", "PBEsol+U single point, 2 runs (36 atoms, spin-polarised): 13 s (36 k-points) and 27 s (120 k-points) on 16 vCPUs (AMD EPYC).", "PBEsol+U relaxation (36 atoms, 36 k-points, spin-polarised, 6 steps): 18 s on 16 vCPUs (AMD EPYC).", "PBEsol+U single point with band energies, 3 runs (36 atoms, 120 k-points, spin-polarised): from 32 s (bands at 15 k-points) to 46 s (bands at 48 k-points) on 16 vCPUs (AMD EPYC), summing to 1.9 min.", "PBEsol+U DFPT permittivity and Born charges with their ground state (36 atoms, 45 k-points, 144-point k-mesh for the field's response in a reduced basis, spin-polarised): 12 min on 32 vCPUs (AMD EPYC).", "phono3py and FourPhonon, phonon Boltzmann transport with three-phonon scattering and randomly sampled four-phonon processes, after a fit of force constants to given forces (9 atoms, 1,331 three-phonon q-points): 3.8 min on 16 vCPUs (Intel Xeon).", "Together these used 15 vCPU-hours."]}}